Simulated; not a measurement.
{"formula": "CoMnO4", "space_group": "P-1", "property": "altermagnetism and spin splitting", "method": {"name": "r²SCAN+U (U = 2.3 eV on Co and 1.7 eV on Mn)", "program": "dft", "known_error": "Its classing of a given order agreed with a second analysis for all 137 antiferromagnets in our tests, so it is as sure as the calculated order and structure."}, "notes": ["These values belong to the calculated collinear order, which may well not be the real one, and another order would have others.", "In the calculated order, spins are opposed in all of the Co–Co pairs at 2.86 Å and in all of the Mn–Mn pairs at 2.86 Å. The real crystal's pattern can be another.", "The remaining notes are on the crystal's structure and ground state.", "In our tests on oxides, the gap in r²SCAN with a U missed measured ones by 0.5 eV on average, and was about as often too wide as too narrow.", "r²SCAN+U can choose the wrong magnetic order, or give one to a crystal that really has none.", "With a U, an order of the d orbitals can distort a crystal far more than it really does."], "caution": "The crystal's structure or ground state is in some doubt; see the notes after the results.", "structure": {"cell": {"a": 2.861, "b": 4.279, "c": 4.375, "alpha": 89.84, "beta": 89.17, "gamma": 89.18}, "sites": [["Co", "1a", 0, 0, 0], ["Mn", "1h", 0.5, 0.5, 0.5], ["O", "2i", 0.0005, 0.2922, 0.6867], ["O", "2i", 0.4928, 0.797, 0.8189]], "relaxed_in": "r²SCAN+U (U = 2.3 eV on Co and 1.7 eV on Mn)", "starting_structure": "a calculated one from the Materials Project"}, "values": {"is_altermagnet": false, "largest_spin_moment_within_a_sphere_μB": 2.5}, "ground_state": {"method": "r²SCAN+U", "program": "dft", "energy_above_hull_meV_per_atom": 96, "magnetic_order": "antiferromagnetic"}, "notes_on_the_results": {"notes": ["It isn't an altermagnet, since a translation takes one spin's atoms to the other's, which makes the two spins' bands the same at every k-point. None of the orders that were searched is one.", "The remaining notes are on the crystal's structure and ground state.", "The crystal's relaxation began in space group Imma with 12 atoms in the primitive cell, and didn't keep that symmetry.", "The pattern of the opposed spins is in doubt, since the order that was lowest in rougher runs seems to lack a change of structure by which the ground state gained."]}}